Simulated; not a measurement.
{"material": "amorphous Hf₆₃Al₃₇ oxynitride with 13% N", "family": "amorphous high-κ oxides", "design": {"base": "Al", "second": "Hf", "second_percent": 63, "third": null, "third_percent": 0, "fourth": null, "fourth_percent": 0, "nitrogen": 13}, "nominal_atomic_percent": {"Al": 13.68, "Hf": 23.3, "N": 8.19, "O": 54.83}, "method": "The learned potential PET-MAD-S 1.6 cooled 6 melts of about 100 atoms (starting temperature 4300 to 4500 K) at 94 to 98 K/ps, with its pressure corrected to DFT's, to 45% of their starting temperature, and then to 300 K in a few ps. r²SCAN+rVV10 then relaxed each glass's atoms and volume at 0 K. Springs kept the hot anions from pairing. So fast a quench leaves more disorder than a real glass has, and the composition may really crystallise or unmix. VASP then calculated the cells in r²SCAN+rVV10 at one k-point, without spin. A cell counts as relaxed if no force is over 0.15 eV/Å. A learned potential proposes how the ions follow a strain or a field, and directions in which it slides are pinned. That can leave one cell's modulus a fifth too high. The moduli are Voigt's averages, an upper bound. Neighbours are counted within 1.32 times the cation's usual distance to its three nearest anions, and their means are over the cations. The mean bond length averages each kind of bond's median. The formation energy is from the elements' crystals and molecules, whose runs had their own cutoff and k-meshes, with no correction. The electrons' responses are plain r²SCAN's. The spectrum is of independent electrons on a finer mesh, with the empty bands raised by HSE06's shift. Tauc's line is fitted where α is 30,000 to 200,000 per cm, and no gap is given where it ends well below the cells' lowest transitions. The index is at 633 nm, from ε∞ in a finite field, with that spectrum's dispersion.", "check_against_measurements": {"summary": "Against measurements on dense films and bulk glasses of oxides and oxynitrides, this method's mean error, and its root-mean-square error in a change, were: density 1% low and 5% (45 cases); Young's modulus 18% low and 21% (29 cases); index 1% high and 3% (34 cases); dielectric constant κ 3% low and 37% (76 cases); Tauc gap 13% low and 23% (31 cases, and 1 with no value). Over amorphous materials of all sorts, they were 1% high and 2% for 50 bond lengths, and 1% high and 13% for 53 coordination numbers. No formation energy or thermal conductivity was compared.", "properties": {"density": {"bar": "met", "least_change_taken_as_resolved": "12%"}, "Young's modulus": {"bar": "missed, with an error in a change of 21% (23% among films), against a bar of 11% and 64% for predicting no change", "least_change_taken_as_resolved": "26%"}, "refractive index": {"bar": "missed, with an error in a change of 4.1% among films, against a bar of 3.5% and 19% for predicting no change", "least_change_taken_as_resolved": "7%"}, "dielectric constant κ": {"bar": "missed, with an error in a change of 37% (45% among films), against a bar of 15% and 90% for predicting no change", "least_change_taken_as_resolved": "57%"}, "Tauc gap": {"bar": "missed, with an error in a change of 23%, against a bar of 9% and 39% for predicting no change", "least_change_taken_as_resolved": "26%"}, "mean bond length": {"bar": "missed, with an error in a change of 2.7% among films, against a bar of 2% and 22% for predicting no change", "least_change_taken_as_resolved": "4%"}, "mean coordination number": {"bar": "missed, with an error in a change of 13% (15% among films), against a bar of 10% and 69% for predicting no change", "least_change_taken_as_resolved": "17%"}}}, "density_g_per_cm3": {"mean": 7.868, "standard_error": 0.045, "cells": 6}, "youngs_modulus_gpa": {"mean": 172.241, "standard_error": 1.995, "cells": 6}, "refractive_index": {"mean": 2.075, "standard_error": 0.01, "cells": 4}, "static_dielectric_constant": {"mean": 17.558, "standard_error": 0.428, "cells": 4}, "tauc_gap_ev": {"mean": 4.374, "standard_error": 0.137, "cells": 4}, "mean_coordination": {"mean": 5.722, "standard_error": 0.03, "cells": 6}, "mean_bond_length_angstrom": {"mean": 2.037, "standard_error": 0.003, "cells": 6}, "formation_energy_ev_per_atom": {"mean": -3.275, "standard_error": 0.006, "cells": 6}, "reuss_lower_bound_on_youngs_modulus_gpa": 162.095, "neighbours": {"Al": {"N": {"number": 0.627, "median_distance_angstrom": 1.878}, "O": {"number": 4.048, "median_distance_angstrom": 1.836}}, "Hf": {"N": {"number": 0.993, "median_distance_angstrom": 2.134}, "O": {"number": 5.35, "median_distance_angstrom": 2.121}}, "N": {"Al": {"number": 1.061, "median_distance_angstrom": 1.878}, "Hf": {"number": 2.837, "median_distance_angstrom": 2.134}}, "O": {"Al": {"number": 1.015, "median_distance_angstrom": 1.836}, "Hf": {"number": 2.263, "median_distance_angstrom": 2.121}}}, "spectrum": {"note": "Near and below the gap it includes the defect states that so fast a quench leaves.", "photon_energy_ev": [3.4, 3.9, 4.4, 4.9, 5.4, 5.9, 6.4, 6.9, 7.4], "epsilon_2": [0.0, 0.0, 0.004, 0.262, 0.751, 1.57, 2.302, 3.136, 4.016]}, "notes_on_the_results": {"remarks": ["HSE06's highest filled and lowest empty levels at Γ, which may be a defect's, lie 5.02, 4.37, 4.68, 4.56 eV apart in the cells. It puts the six levels on each side of the gap 0.95 eV further apart, on average, than r²SCAN does.", "Tauc's line is fitted to the cells' mean r²SCAN spectrum of independent electrons, raised by that much, where α is 30,000 to 200,000 cm⁻¹. α first reaches 10,000 cm⁻¹ at 4.75 eV and 100,000 cm⁻¹ at 5.55 eV.", "The cells' own indices are 2.055, 2.072, 2.104, 2.069, and those cells' mean density is 7.877 g/cm³."]}, "run_times": ["melt and quench on the learned potential PET-MAD-S 1.6 (with VASP's single points, to correct its pressure), 6 runs (100 to 103 atoms): 4,735 to 9,367 s each on 4 vCPUs (AMD EPYC).", "r²SCAN+rVV10 relaxation in VASP, 6 runs (100 to 103 atoms): 244 to 1,607 s each on 16 vCPUs (AMD EPYC, Intel Xeon).", "r²SCAN response to a field in VASP, 4 runs (100 atoms): 618 to 1,682 s each on 16 vCPUs (AMD EPYC, Intel Xeon).", "r²SCAN+rVV10 force constants in VASP, 4 runs (100 atoms): 414 to 714 s each on 16 vCPUs (AMD EPYC, Intel Xeon).", "r²SCAN+rVV10 elastic constants in VASP, 6 runs (100 to 103 atoms): 809 to 2,426 s each on 16 vCPUs (AMD EPYC, Intel Xeon).", "HSE06 levels in VASP, 4 runs (100 atoms): 218 to 279 s each on 16 vCPUs (AMD EPYC, Intel Xeon).", "r²SCAN optical spectrum in VASP, 4 runs (100 atoms): 541 to 818 s each on 16 vCPUs (AMD EPYC, Intel Xeon)."]}